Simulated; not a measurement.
{"material": "amorphous SiO₂/largely crystalline HfO₂ with an oxide layer of 50% Tb and 50% Tm", "family": "dipole layers between amorphous silica and largely crystalline hafnia", "design": {"dopant": "Tb", "codopant": "Tm", "share": 50}, "added_cations_1e14_per_cm2": {"Tb": 3.63, "Tm": 3.63}, "method": "Learned potentials made this structure. NEP89 quenched the two films, and PET-MAD relaxed them, and then, with every mass set to 25 u, melted the middle of the stack at 5000 K, held it at 3200 K for 4.5 ps, cooled it to 1400 K in 9 ps and then to 100 K, and relaxed it. r²SCAN in our DFT code at 500 eV (PAW, Γ point, dipole correction) then relaxed it for up to 12 steps, towards 0.12 eV/Å. Atoms tagged 0 stayed where the potentials put them, and those tagged 2 moved as one body. The undoped stacks' and crystalline oxides' values were calculated beforehand in our DFT code, with the same PAW files. A threshold shift is the vacuum step of a blank, which is the same stack with a layer of HfO₂, less this stack's. The learned potential is poor for open 4f shells, so it melted Y in place of Tb, and only the DFT relaxation tells the two apart. There Tb is trivalent, with its 4f electrons held in the core, so their levels are left out of the gap. The learned potential is poor for open 4f shells, so it melted Lu in place of Tm, and only the DFT relaxation tells the two apart. There Tm is trivalent, with its 4f electrons held in the core, so their levels are left out of the gap.", "check_against_measurements": "This method missed its check: for six elements, differences between mean shifts were 0.32 V off, where 0.25 was allowed and predicting no change gives 0.44. That supports a large change's direction, and not its size. The other quantities are unchecked. No measured shift was compared for Tb. No measured shift was compared for Tm.", "limits": "There is no silicon channel, gate metal or fixed charge, and the layer was put at the interface by hand. The potentials have no explicit long-range electrostatics. PET-MAD's energies favour large dipoles more than r²SCAN's do, so it probably exaggerates differences between layers. The slab's free faces can set its gap. The melt's height is fixed by an assumed volume for each oxide, which the added thickness mostly repeats.", "note": "This is one small glass. Its step scatters from glass to glass by 0.6 to 1.2 V, depending on the layer, so only the mean of many is a prediction. A state's shares are as our DFT code divides it among the atoms, and another division would give other shares.", "caution": "Some of these results are doubtful; see the notes after them.", "zero_of_the_shifts": "The blank only adds HfO₂ to HfO₂, which should shift nothing, yet its vacuum step lies 0.26 ± 0.05 V from that of the stack with no layer, for an unknown cause. So the zero of these shifts is unsure by about that much, and those from the blank were mostly more negative than the measured ones.", "threshold_shift_of_all_cells_V": {"mean": -0.295, "standard_error": 0.077, "cells": 128, "mean_from_the_stack_with_no_layer": -0.03}, "r2SCAN": {"vacuum_step_hafnia_less_silica_eV": -0.667, "slab_gap_eV": 4.288, "highest_filled_state_shares": {"O": 0.94, "Si": 0.01, "Hf": 0.01, "Tb": 0.02, "Tm": 0.02}, "lowest_empty_state_shares": {"O": 0.4, "Si": 0.0, "Hf": 0.6, "Tb": 0.0, "Tm": 0.0}, "threshold_shift_V": -0.917, "largest_force_left_eV_per_angstrom": 0.099, "dopants": {"Tb": {"effective_coordination_number": 6.1, "oxygen_bond_angstrom": 2.33, "share_of_its_oxygens_on_Si": 0.55, "share_of_its_oxygens_on_Hf": 0.5}, "Tm": {"effective_coordination_number": 4.71, "oxygen_bond_angstrom": 2.165, "share_of_its_oxygens_on_Si": 0.53, "share_of_its_oxygens_on_Hf": 0.41}}, "Si_O_Si_bridges": 41, "oxygens_on_one_Si": 14, "O_O_bonds": 0}, "structure_from_the_learned_potentials": {"cell_angstrom": [10.5, 10.5, 29.0], "elements": "O O Si O O O O Si O O O Si O O O Si O Si Si O O O O O O O Si O Si Si O O O Si O O Si O Si O Si O O O O Si O O Si O Si O O O O Si O O Si O O Si Si O O Si Si O Si Si O O O Hf O Hf O Hf Hf Hf Hf Hf O O O O O Hf O O O O O O O Hf O Hf O Hf O Hf O O Hf O Hf O Hf O O O Hf O O O O Hf O O O O O Hf O Hf Hf O O O Hf O Hf O O O O Hf O Hf O O O O O O Tb Tm O Tm O O Tm Tm Tb O O O O Tb Tb O O O", "tags": "01110110011110011111010011011001010100000110011000001100011110110000110111122212122222121112121122212221112212111122212212121121121111112222212111111111111111111111", "positions_angstrom": [[8.967, 6.445, 8.162], [9.558, 8.588, 14.029], [8.228, 4.045, 11.315], [4.999, 6.807, 9.689], [9.405, 0.626, 8.048], [7.948, 6.859, 13.086], [3.734, 8.076, 14.025], [9.169, 3.607, 6.293], [5.308, 5.463, 5.334], [5.188, 5.654, 15.411], [6.214, 9.855, 14.638], [7.204, 6.706, 11.613], [1.259, 9.596, 12.108], [7.286, 8.563, 7.926], [1.901, 3.538, 7.575], [3.079, 9.176, 15.073], [8.451, 0.174, 10.528], [2.069, 4.382, 8.96], [9.66, 10.415, 9.467], [2.65, 9.521, 9.603], [4.008, 9.13, 7.415], [3.679, 4.655, 9.004], [6.119, 5.39, 7.767], [0.86, 5.498, 8.836], [3.119, 0.802, 11.243], [7.354, 9.565, 20.211], [3.455, 10.267, 8.41], [9.367, 6.505, 15.417], [1.873, 10.32, 10.805], [6.698, 5.622, 6.215], [3.082, 10.198, 5.253], [0.547, 0.468, 10.089], [2.336, 0.606, 7.586], [7.439, 1.098, 11.394], [7.866, 4.524, 5.868], [8.92, 3.917, 12.725], [9.377, 0.523, 6.421], [7.292, 7.122, 5.86], [1.704, 3.716, 5.972], [3.676, 7.601, 5.119], [1.979, 0.696, 5.992], [2.391, 5.916, 17.848], [7.023, 5.144, 11.292], [3.804, 6.419, 7.299], [4.608, 0.813, 8.933], [3.385, 3.836, 11.514], [5.888, 0.65, 11.203], [8.884, 2.026, 5.969], [8.414, 7.812, 8.836], [9.402, 3.874, 7.878], [4.685, 5.792, 8.49], [0.396, 0.261, 5.844], [9.327, 4.704, 10.273], [1.998, 3.829, 10.527], [2.661, 4.949, 5.41], [9.754, 5.168, 8.783], [0.123, 4.007, 5.611], [7.622, 2.613, 10.852], [7.241, 0.622, 14.517], [4.159, 5.239, 11.645], [7.831, 7.479, 10.349], [7.172, 8.71, 6.292], [9.442, 6.996, 13.859], [4.504, 2.834, 10.881], [8.358, 9.813, 5.923], [4.127, 9.036, 5.798], [3.829, 6.07, 5.716], [2.122, 2.226, 5.416], [4.391, 6.762, 11.202], [4.534, 1.258, 10.544], [5.762, 9.239, 5.626], [9.66, 8.813, 9.138], [9.18, 5.206, 18.278], [9.09, 3.126, 19.388], [3.907, 2.773, 16.207], [3.905, 9.321, 22.346], [0.404, 5.439, 23.826], [2.152, 1.484, 23.449], [6.816, 8.213, 18.627], [7.401, 4.077, 22.356], [3.765, 2.877, 18.43], [2.154, 6.736, 23.454], [9.144, 5.487, 21.874], [7.406, 7.884, 23.881], [9.141, 0.236, 21.863], [0.403, 7.882, 23.876], [3.886, 9.443, 20.237], [0.403, 4.073, 22.351], [7.1, 8.012, 16.608], [3.421, 0.247, 14.787], [7.289, 6.726, 20.003], [5.656, 8.206, 22.065], [1.806, 3.357, 18.377], [2.152, 5.486, 21.87], [0.735, 6.816, 19.848], [1.86, 5.195, 19.568], [7.401, 2.632, 23.878], [7.403, 9.322, 22.346], [9.15, 2.96, 22.062], [9.357, 6.408, 19.839], [9.152, 8.206, 22.062], [0.402, 9.322, 22.347], [7.398, 0.19, 23.82], [2.615, 0.878, 17.962], [5.772, 3.822, 16.05], [0.596, 9.6, 20.252], [9.149, 1.486, 23.448], [5.651, 2.96, 22.064], [2.449, 0.106, 19.849], [5.654, 5.488, 21.872], [10.016, 10.404, 17.701], [5.23, 4.502, 17.897], [9.485, 4.592, 16.301], [6.329, 1.84, 15.148], [3.905, 0.187, 23.819], [2.155, 2.957, 22.059], [0.403, 2.63, 23.871], [9.323, 10.326, 19.612], [5.65, 0.237, 21.86], [3.904, 7.881, 23.876], [7.371, 4.08, 20.189], [2.153, 8.207, 22.062], [9.55, 2.844, 17.449], [5.655, 6.736, 23.459], [0.473, 3.994, 15.111], [0.675, 1.605, 17.534], [5.651, 1.482, 23.449], [3.855, 4.427, 20.088], [10.484, 1.59, 19.594], [0.395, 0.189, 23.819], [5.926, 0.725, 19.708], [7.863, 1.461, 19.57], [5.807, 5.344, 19.749], [8.951, 8.216, 18.664], [0.101, 4.28, 20.26], [3.966, 1.616, 20.035], [7.4, 5.44, 23.836], [9.152, 6.737, 23.458], [3.9, 2.629, 23.878], [3.903, 4.073, 22.353], [2.15, 0.234, 21.866], [1.489, 8.926, 14.911], [3.903, 5.439, 23.828], [5.571, 1.923, 18.037], [5.801, 9.914, 18.224], [0.812, 1.895, 13.093], [4.949, 0.467, 16.44], [2.434, 2.19, 14.612], [3.053, 7.541, 11.385], [1.799, 7.785, 12.98], [8.599, 0.23, 15.31], [2.806, 3.603, 12.992], [4.063, 6.637, 17.046], [0.464, 3.951, 13.009], [10.454, 0.174, 13.911], [7.818, 0.895, 12.973], [5.728, 7.293, 12.081], [7.672, 4.183, 15.817], [5.164, 7.017, 18.764], [9.182, 8.761, 16.381], [5.935, 7.681, 14.531], [0.906, 1.17, 15.653], [3.901, 8.754, 16.428], [0.185, 6.324, 13.056]]}, "structure_after_r2SCAN": {"cell_angstrom": [10.5, 10.5, 29.0], "elements": "O O Si O O O O Si O O O Si O O O Si O Si Si O O O O O O O Si O Si Si O O O Si O O Si O Si O Si O O O O Si O O Si O Si O O O O Si O O Si O O Si Si O O Si Si O Si Si O O O Hf O Hf O Hf Hf Hf Hf Hf O O O O O Hf O O O O O O O Hf O Hf O Hf O Hf O O Hf O Hf O Hf O O O Hf O O O O Hf O O O O O Hf O Hf Hf O O O Hf O Hf O O O O Hf O Hf O O O O O O Tb Tm O Tm O O Tm Tm Tb O O O O Tb Tb O O O", "tags": "01110110011110011111010011011001010100000110011000001100011110110000110111122212122222121112121122212221112212111122212212121121121111112222212111111111111111111111", "positions_angstrom": [[8.967, 6.445, 8.162], [9.772, 8.429, 13.761], [8.224, 4.012, 11.282], [4.981, 6.841, 9.657], [9.405, 0.626, 8.048], [7.927, 6.805, 13.013], [3.704, 7.961, 13.882], [9.169, 3.607, 6.293], [5.308, 5.463, 5.334], [5.282, 5.531, 15.223], [6.256, 9.795, 14.468], [7.167, 6.67, 11.552], [1.309, 9.588, 12.083], [7.286, 8.563, 7.926], [1.901, 3.538, 7.575], [3.119, 9.046, 14.979], [8.465, 0.125, 10.47], [2.07, 4.389, 8.95], [9.695, 10.387, 9.442], [2.669, 9.523, 9.607], [4.008, 9.13, 7.415], [3.68, 4.652, 8.995], [6.119, 5.39, 7.767], [0.86, 5.498, 8.836], [3.162, 0.808, 11.239], [7.522, 9.378, 20.0], [3.455, 10.267, 8.41], [9.482, 6.362, 15.219], [1.904, 10.342, 10.802], [6.698, 5.622, 6.215], [3.082, 10.198, 5.253], [0.573, 0.457, 10.061], [2.336, 0.606, 7.586], [7.484, 1.072, 11.331], [7.866, 4.524, 5.868], [8.911, 3.846, 12.69], [9.377, 0.523, 6.421], [7.292, 7.122, 5.86], [1.704, 3.716, 5.972], [3.676, 7.601, 5.119], [1.979, 0.696, 5.992], [2.467, 5.751, 17.671], [7.012, 5.106, 11.225], [3.804, 6.419, 7.299], [4.608, 0.813, 8.933], [3.445, 3.837, 11.452], [5.923, 0.641, 11.194], [8.884, 2.026, 5.969], [8.414, 7.812, 8.836], [9.402, 3.874, 7.878], [4.685, 5.792, 8.49], [0.396, 0.261, 5.844], [9.35, 4.684, 10.274], [2.015, 3.82, 10.512], [2.661, 4.949, 5.41], [9.754, 5.168, 8.783], [0.123, 4.007, 5.611], [7.655, 2.582, 10.77], [7.324, 0.519, 14.402], [4.215, 5.234, 11.585], [7.821, 7.475, 10.329], [7.172, 8.71, 6.292], [9.474, 6.854, 13.667], [4.555, 2.834, 10.822], [8.358, 9.813, 5.923], [4.127, 9.036, 5.798], [3.829, 6.07, 5.716], [2.122, 2.226, 5.416], [4.352, 6.775, 11.166], [4.572, 1.25, 10.532], [5.762, 9.239, 5.626], [9.687, 8.787, 9.112], [9.428, 5.102, 18.064], [9.269, 2.934, 19.202], [4.05, 2.619, 16.051], [4.092, 9.108, 22.131], [0.591, 5.227, 23.61], [2.339, 1.271, 23.234], [6.964, 8.058, 18.41], [7.588, 3.864, 22.141], [3.944, 2.716, 18.274], [2.34, 6.524, 23.239], [9.33, 5.274, 21.659], [7.592, 7.672, 23.665], [9.328, 0.023, 21.647], [0.59, 7.669, 23.661], [4.046, 9.206, 20.024], [0.59, 3.861, 22.136], [7.263, 7.881, 16.402], [3.437, 0.115, 14.67], [7.457, 6.558, 19.785], [5.843, 7.993, 21.85], [1.989, 3.157, 18.205], [2.339, 5.273, 21.655], [0.901, 6.618, 19.755], [2.012, 5.006, 19.401], [7.588, 2.419, 23.663], [7.59, 9.11, 22.131], [9.336, 2.747, 21.847], [9.518, 6.276, 19.642], [9.339, 7.994, 21.847], [0.589, 9.109, 22.132], [7.584, -0.023, 23.605], [2.806, 0.666, 17.735], [5.898, 3.71, 15.858], [0.772, 9.407, 20.039], [9.336, 1.273, 23.233], [5.838, 2.747, 21.849], [2.635, -0.113, 19.638], [5.841, 5.276, 21.657], [10.212, 10.229, 17.506], [5.356, 4.369, 17.699], [9.642, 4.444, 16.12], [6.452, 1.76, 15.009], [4.091, -0.026, 23.604], [2.342, 2.744, 21.844], [0.59, 2.417, 23.656], [9.501, 10.132, 19.41], [5.837, 0.024, 21.645], [4.09, 7.668, 23.661], [7.556, 3.914, 19.961], [2.34, 7.994, 21.847], [9.753, 2.705, 17.266], [5.842, 6.523, 23.243], [0.62, 3.896, 14.884], [0.858, 1.429, 17.383], [5.838, 1.27, 23.234], [4.036, 4.236, 19.89], [10.652, 1.403, 19.403], [0.582, -0.024, 23.604], [6.114, 0.553, 19.516], [8.051, 1.272, 19.369], [5.986, 5.186, 19.549], [9.122, 8.059, 18.467], [0.294, 4.052, 20.058], [4.128, 1.401, 19.848], [7.587, 5.227, 23.621], [9.339, 6.524, 23.243], [4.087, 2.416, 23.663], [4.09, 3.86, 22.138], [2.337, 0.021, 21.651], [1.519, 8.788, 14.949], [4.09, 5.226, 23.613], [5.755, 1.79, 17.895], [5.946, 9.76, 18.032], [0.903, 1.814, 12.877], [5.019, 0.351, 16.288], [2.514, 2.127, 14.466], [2.959, 7.458, 11.307], [1.697, 7.72, 12.933], [8.659, 0.055, 15.189], [2.875, 3.593, 12.921], [4.161, 6.449, 16.895], [0.518, 3.866, 12.766], [10.475, 0.148, 13.768], [7.935, 0.848, 12.884], [5.708, 7.288, 12.022], [7.8, 4.067, 15.728], [5.325, 6.856, 18.569], [9.4, 8.597, 16.19], [5.95, 7.618, 14.434], [0.97, 1.121, 15.467], [4.072, 8.594, 16.248], [0.157, 6.162, 12.802]]}, "notes_on_the_results": {"known_limit": "Where our DFT code holds a lanthanide's 4f shell in the core, it uses pslibrary's PAW files with an added f projector. That projector was set by agreement with VASP, so a repeat in VASP isn't wholly independent. "}, "run_times": ["melt and quench of 2 cells with the learned potential PET-MAD, 64 runs (164 atoms): 1,967 to 5,433 s each on 4 vCPUs (AMD EPYC, Intel Xeon).", "r²SCAN relaxation in our DFT code, 128 runs (164 atoms): 155 to 978 s each on 16 vCPUs (AMD EPYC, Intel Xeon).", "HSE06 single point in our DFT code, 4 runs (164 atoms): 608 to 1,750 s each on 16 vCPUs (AMD EPYC, Intel Xeon)."]}